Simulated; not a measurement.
{"title": "F₂ breaking the Ge–Si dimer bond of (*Si)₂(*SiH)GeH, on Si₀.₅Ge₀.₅(100)-(2×1), with one H on each dimer atom, at site 3", "sort": "cleavage of a dimer bond", "process": "chemical etching, by neutral molecules or atoms in a vacuum, with no ions, light or solvent", "equation": "(*Si)₂(*SiH)GeH + F₂(g) → (*Si)₂GeHF + *SiHF", "notation": "A star marks an atom that is bound to the rest of the solid, a dot a dangling bond, and (g) one molecule or atom in the gas.", "surface": "Si₀.₅Ge₀.₅(100)-(2×1), with one H on each dimer atom.", "molecules": ["F₂, fluorine"], "series": [{"series": "A molecule breaks one of a surface atom's bonds (the proton's relay: none; the surface: Si₀.₅Ge₀.₅(100)-(2×1), with one H on each dimer atom; the site: 3; the bond: to *SiH (a dimer bond); the atom's end groups: H; the atom's bonds to the solid: 3)", "what_changes": "the etchant", "here": "F₂"}, {"series": "A molecule breaks one of a surface atom's bonds (the etchant: F₂; the proton's relay: none; the surface: Si₀.₅Ge₀.₅(100)-(2×1), with one H on each dimer atom; the site: 3; the atom's end groups: H; the atom's bonds to the solid: 3; the kind of bond: one to the solid)", "what_changes": "the bond", "here": "to *SiH (a dimer bond)"}, {"series": "A molecule breaks one of a surface atom's bonds (the etchant: F₂; the proton's relay: none; the atom's end groups: H; the atom's bonds to the solid: 3; the kind of bond: one to the solid)", "what_changes": "the surface and its site, and where an atom has unlike bonds the one that breaks", "here": "Si₀.₅Ge₀.₅(100)-(2×1), with one H on each dimer atom; site 3; (*Si)₂(*SiH)GeH; bond to *SiH (a dimer bond)"}], "method": {"slab": "The slab was cut from the bulk crystal, with 7 atomic layers and an H-capped back. The lowest 2 layers and their H are held. For this record DFT relaxed all but the 32 held atoms of the slab's 80 (Ge₂₈Si₂₈H₂₄), in a periodic cell of 11.07 by 11.07 Å at 90° (1.22 nm²) that is 25 Å high.", "dft": "Plane-wave PAW DFT, with a cutoff of 570 eV (around which the plane waves fade out), a 2×2 mesh of k-points shifted from Γ by 0.5 and 0.5 of a step, Gaussian smearing of 0.01 eV and a dipole correction. Each gas is one molecule in a box, at the same cutoff. Structures were converged on r²SCAN+rVV10's own forces, to 0.03 eV/Å unless a doubt says otherwise, by our optimiser, in which a learned potential only chooses the next point. Each energy is then a single point with a search for lower electronic states, magnetic ones included. The values in HSE06-D3(BJ), rev-vdW-DF2, RPBE and ωB97M-V are such single points on r²SCAN+rVV10's structures, and not those methods' own minima or saddles. RPBE has no dispersion term, so can put a state that dispersion binds, as it does a large adsorbed molecule, far too high.", "search": "Paths were searched with the potential PET-MAD (PET-MAD-S 1.6, learned from r²SCAN without spin), with D3(BJ) added. From 1 choice of reacting atoms it relaxed 80 poses with the bonds half made, tried to climb from 16 of them to saddles, and drove the bonds from 26 other starts, and found 1 path. One of the lowest paths was then tried in DFT. A path, or another reaction altogether, may exist. Beside those counts, a second search from 40 new starts, with another learned potential, offered DFT no further path. Paths that begin after some other reaction were refused. That was so for 12 of the first search's tries, so another reaction may come first. Products with no other broken bond were also sought from every side of the bond. In a further try DFT led the etchant to the bond along 2 open lines, which PET-MAD had helped to choose. On a line, one of the etchant's atoms was held near points 0.2 Å apart while the rest relaxed roughly, and was then let go. Saddles were sought freely from the humps of any line that ended as asked. Of 2 starts, 1 gave the step's new bonds with no other change, and 1 took the etchant to another atom or bond. That gave no whole path that could be used.", "zero_point_terms": "They are harmonic, from the vibrations of 10 atoms at and around the reacting bonds, with all the others held.", "warnings": "The optimiser's points go through the program's interface for dynamics, which can warn of a trajectory's energy whenever the search jumps to an unrelated structure. A real change of electronic state at a given structure shows against its single point, and is then listed as a doubt."}, "known_errors": ["Where 17 saddles from the same search were set against experiments, mostly for small molecules on silicon and metals, r²SCAN+rVV10's energy from the gas was off by 0.38 eV on average (70% of their mean size), and too low in 16. Against seven measured activation energies of eliminations from silanes, halodisilanes and germanes in the gas, r²SCAN+rVV10 with zero-point terms was off by 0.18 eV on average (8%), and missed our mark on the changes between like reactions (0.28 eV off, or about 100% of their mean size). On those molecules ωB97M-V (7%) and CCSD(T) (5%) met our marks. The highest step of one atom's removal didn't predict the measured activation energies of eight whole etches of Si and SiO₂, and missed our mark. Three of those, all by halogens or their atoms, had a stage for which no path to a stable product was found, and the other five were off by 0.8 eV on average (about 80%).", "In a random 44 steps with a whole barrier, a harder search from another seed moved that by a mean 0.04 eV (3%), and lowered no highest saddle by over 0.05 eV, but in two it found only a barrier 0.3 or 0.5 eV (5 or 48%) higher. Of eight with a partial or stray path, it lowered one by 1.05 eV (75% of those barriers' mean). Of 11 with no barrier, it gave a saddle in one. ", "Energies are electronic ones, extrapolated to no smearing, with no zero-point, thermal or entropy terms and no spin–orbit coupling. They hold for this slab and coverage, and the slab's size wasn't varied for this case."], "doubts": ["In this step both of the molecule's halves form new bonds. A step in which one atom is taken and the rest escapes as a radical wasn't searched, and may be easier.", "The alloy is one random arrangement, with each layer half Ge and every dimer Si–Ge, whereas Ge gathers at a real face."], "reacting_bonds": {"mechanism_searched": "The reacting Ge atom gains F, and the Si atom from which it parts gains F.", "where_the_product's_search_began": "directly", "bonds_to_form": ["Ge50–F81", "Si53–F82"], "bonds_to_break": ["F81–F82", "Ge50–Si53"]}, "outcome": "No path for this step was found, so the barrier is unknown. The search ended thus: “A fragment took another site first.” The product is the lowest that a separate search with the potential found, relaxed by DFT. That was the first search's, and a lower one was then found.", "values": [{"quantity": "barrier", "definition": "No path was found.", "eV": null}, {"quantity": "reaction energy", "definition": "The energy of the surface after the step less that of the reactants apart. It's negative where the step releases energy.", "eV": {"r²SCAN+rVV10": -7.08, "HSE06-D3(BJ)": -6.9, "rev-vdW-DF2": -6.73, "RPBE": -6.18, "ωB97M-V": -7.16}, "agreement": "The slab's 4 methods with dispersion agree on the sign, and span 0.43 eV, or 6% of r²SCAN+rVV10's value. RPBE, without dispersion, has the same sign as r²SCAN+rVV10.", "zero_point_term_to_add_eV": {"r²SCAN+rVV10": 0.08}}, {"quantity": "reaction energy to the lowest product found", "definition": "The same equation's energy, to the lowest product of a separate search over sites and conformers, which a learned potential proposed and DFT relaxed. No path to that product was calculated. This case's series take this value. Its route or site: directly. In it Ge50 is bonded to H74, F81, Si47 and Si42; Si53 is bonded to H77, F82, Ge46 and Ge45; F81 is bonded to Ge50; F82 is bonded to Si53.", "eV": {"r²SCAN+rVV10": -7.23, "HSE06-D3(BJ)": -7.05, "rev-vdW-DF2": -6.88, "RPBE": -6.31, "ωB97M-V": -7.34}, "agreement": "The slab's 4 methods with dispersion agree on the sign, and span 0.46 eV, or 6% of r²SCAN+rVV10's value. RPBE, without dispersion, has the same sign as r²SCAN+rVV10."}], "states": {"about": "All of these are r²SCAN+rVV10's, unless a key names another method. An atom's number is its place in the cell, and a bonded neighbour is any atom within about 1.3 times the sum of the covalent radii, which at a saddle can be a mere contact. Energies count from the surface before the step, with any arriving gas far away. Stiff vibrations are the harmonic ones above 1300 cm⁻¹, of the atoms around the reacting bonds alone. Bader's charges are left out where their basins were doubtful, and on a slab with covalent bonds between like atoms, where their signs can mislead. Löwdin's are on another scale, and are too positive by the electrons that their orbitals miss, as their mean shows. A slab's gap and edges are those of the whole thin slab at its k-points, surface states and underside included, so they aren't the material's own. Those points omit Γ, so they can overstate even the slab's gap, and serve only to compare states. Where a molecule has no bound empty level, its LUMO is a state of its box. The dipole is the whole cell's, and is positive where its positive end is on top.", "in_order": [{"state": "the surface before the step", "is": "a minimum", "lengths_Å": {"Ge50–Si53": 2.44}, "stiff_vibrations_per_cm": [2062, 2162], "bonded_neighbours_Å": {"Ge50": "H74 1.54, Si47 2.40, Si42 2.41, Si53 2.44", "Si53": "H77 1.49, Ge46 2.38, Ge45 2.39, Ge50 2.44"}, "loewdin_charges_e": {"Ge50": 0.02, "Si53": 0.23, "mean of all atoms": 0.03}, "gap_eV": {"r²SCAN+rVV10": 1.68, "HSE06-D3(BJ)": 2.07}, "band_edges_from_the_vacuum_eV": {"r²SCAN+rVV10": {"highest_filled": -5.06, "lowest_empty": -3.38}, "HSE06-D3(BJ)": {"highest_filled": -5.27, "lowest_empty": -3.2}}, "dipole_e_Å": 0.01}, {"state": "the arriving gas", "is": "a molecule of F₂", "lengths_Å": {"F81–F82": 1.4}, "bonded_neighbours_Å": {"F81": "F82 1.40", "F82": "F81 1.40"}, "loewdin_charges_e": {"F81": 0.02, "F82": 0.02, "mean of all atoms": 0.02}, "homo_lumo_gap_eV": {"r²SCAN+rVV10": 4.73, "HSE06-D3(BJ)": 7.19}}, {"state": "the surface after the step", "is": "a minimum", "energy_eV": -7.08, "lengths_Å": {"Ge50–F81": 1.77, "Si53–F82": 1.6, "F81–F82": 2.54, "Ge50–Si53": 4.31}, "stiff_vibrations_per_cm": [2061, 2151], "bonded_neighbours_Å": {"Ge50": "H74 1.54, F81 1.77, Si47 2.38, Si42 2.39", "Si53": "H77 1.49, F82 1.60, Ge46 2.38, Ge45 2.39", "F81": "Ge50 1.77", "F82": "Si53 1.60"}, "loewdin_charges_e": {"Ge50": 0.61, "Si53": 0.89, "F81": -0.49, "F82": -0.46, "mean of all atoms": 0.03}, "gap_eV": {"r²SCAN+rVV10": 1.67, "HSE06-D3(BJ)": 2.07}, "band_edges_from_the_vacuum_eV": {"r²SCAN+rVV10": {"highest_filled": -5.36, "lowest_empty": -3.69}, "HSE06-D3(BJ)": {"highest_filled": -5.59, "lowest_empty": -3.52}}, "dipole_e_Å": -0.2}]}, "structures": {"about": "Positions in Å of the reacting groups and the atoms that hold them, with the vacuum along +z. The minima and saddles are r²SCAN+rVV10's. The slab is periodic in its plane, so two bonded atoms may be printed a cell apart.", "the surface before the step": "Si42 6.99 6.84 13.84; Ge45 9.63 4.24 13.85; Ge46 12.35 6.99 13.92; Si47 9.78 9.61 13.91; Ge50 8.80 7.78 15.12; Si53 10.52 6.05 15.13; H74 8.37 8.15 16.55; H77 10.86 5.65 16.53", "the surface after the step": "Si42 6.91 6.86 13.82; Ge45 9.65 4.21 13.89; Ge46 12.37 6.97 13.98; Si47 9.77 9.70 13.88; Ge50 8.30 8.29 15.13; Si53 11.34 5.23 15.23; H74 7.55 9.00 16.27; H77 12.40 4.19 15.23; F81 9.38 7.17 15.97; F82 11.04 5.43 16.79"}, "run_times": ["search for the step's paths with the learned potential PET-MAD and D3(BJ), 2 runs (82 atoms): 643 to 4,974 s each on 16 vCPUs (AMD EPYC).", "starts for a second search with the learned potential PET-MAD and D3(BJ), 2 runs (82 atoms): 217 to 280 s each on 8 vCPUs (AMD EPYC).", "searches for saddles and their ends with a learned potential, and not DFT, 2 runs (82 atoms): 196 to 306 s each on one shared H100.", "r²SCAN+rVV10 relaxation, with the learned potential PET-MAD choosing the steps, 10 runs (80 to 82 atoms): 38 to 379 s each on 16 vCPUs (AMD EPYC, Intel Xeon).", "r²SCAN+rVV10 single point, with a search for lower electronic states, 16 runs (80 to 82 atoms): 73 to 811 s each on 16 vCPUs (AMD EPYC, Intel Xeon, Intel Xeon Platinum 8488C).", "r²SCAN+rVV10 relaxation of a molecule in the DFT code, with the learned potential PET-MAD choosing the steps (2 atoms): 16 s on 8 vCPUs (AMD EPYC).", "r²SCAN+rVV10 single point of a molecule in the DFT code, with a search for lower electronic states (2 atoms): 18 s on 8 vCPUs (AMD EPYC).", "r²SCAN+rVV10 search for saddles and their ends in the DFT code, with the learned potential PET-MAD choosing the steps, 3 runs (82 atoms): 1,008 to 7,594 s each on 16 vCPUs (AMD EPYC, Intel Xeon).", "search for the lowest product with the learned potential PET-MAD and D3(BJ) (82 atoms): 119 s on 16 vCPUs (AMD EPYC).", "rev-vdW-DF2 single point of a molecule in the DFT code, with a search for lower electronic states (2 atoms): 8 s on 8 vCPUs (AMD EPYC).", "RPBE single point of a molecule in the DFT code, with a search for lower electronic states (2 atoms): 5 s on 8 vCPUs (AMD EPYC).", "HSE06-D3(BJ) single point of a molecule in the DFT code, with a search for lower electronic states (2 atoms): 14 s on 8 vCPUs (AMD EPYC).", "ωB97M-V single point of a molecule in the DFT code, with a search for lower electronic states (2 atoms): 33 s on 8 vCPUs (AMD EPYC).", "rev-vdW-DF2 single point, with a search for lower electronic states, 7 runs (80 to 82 atoms): 45 to 212 s each on 16 vCPUs (AMD EPYC, Intel Xeon).", "RPBE single point, with a search for lower electronic states, 7 runs (80 to 82 atoms): 43 to 403 s each on 16 vCPUs (AMD EPYC, Intel Xeon, Intel Xeon 6975P-C).", "HSE06-D3(BJ) single point, with a search for lower electronic states, 2 runs (80 atoms): 22 to 24 s each on one H200.", "ωB97M-V single point, with a search for lower electronic states (80 atoms): 58 s on one H100.", "HSE06-D3(BJ) single point, with a search for lower electronic states, 5 runs (82 atoms): 442 to 2,621 s each on 16 vCPUs (AMD EPYC, Intel Xeon).", "ωB97M-V single point, with a search for lower electronic states, 5 runs (82 atoms): 1,932 to 5,138 s each on 16 vCPUs (AMD EPYC, Intel Xeon).", "r²SCAN+rVV10 force constants by finite differences in the DFT code, 5 runs (80 to 82 atoms): 374 to 1,494 s each on 16 vCPUs (AMD EPYC, Intel Xeon).", "r²SCAN+rVV10 force constants by finite differences in the DFT code (2 atoms): 20 s on 8 vCPUs (AMD EPYC).", "search for open lines to the bond with the learned potential PET-MAD and D3(BJ) (82 atoms): 491 s on 16 vCPUs (Intel Xeon).", "r²SCAN+rVV10 search for a direct attack in the DFT code, with the learned potential PET-MAD choosing the steps, 2 runs (82 atoms): 475 to 561 s each on 16 vCPUs (AMD EPYC, Intel Xeon).", "first guesses at the step's saddles with the learned potential PET-MAD and D3(BJ) (82 atoms): 355 s on 16 vCPUs (AMD EPYC).", "relaxations with a learned potential, and not DFT (82 atoms): 31 s on one shared H100.", "checks of the proposed structures with the learned potential PET-MAD and D3(BJ) (82 atoms): 23 s on 8 vCPUs (AMD EPYC).", "search for an intact product with the learned potential PET-MAD and D3(BJ) (82 atoms): 419 s on 16 vCPUs (AMD EPYC).", "ωB97M-V single point, with a search for lower electronic states (80 atoms): 52 s on one H200."]}